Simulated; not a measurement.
{"formula": "Ba3AlS4Cl", "space_group": "Pnma", "property": "orbital make-up of the electronic states", "method": {"name": "r²SCAN+rVV10, with Löwdin's projections of the states", "program": "our DFT code", "known_error": "In our tests on 61 crystals, our DFT code and VASP agreed within 0.05 eV on a centre and 1 point on a share nine times in ten, but another choice of orbitals often changes a share by 10 to 60% of itself, and typically moves a centre by 0.1 eV, or by 0.3 for an early metal's d and 0.7 for a metal's p."}, "notes": ["Our DFT code projects the states on free atoms' orbitals, made orthogonal by Löwdin's method, and our own script averages over energy, so counts and shares are approximate.", "A shell's centre is the mean energy of the middle 80% of its filled states, over all its element's atoms, and its marks are the means around their 10% and 90% points. Its count includes its share of the bonds, so a formally empty shell has one too.", "Energies are from the valence-band top, and states are counted down to −17 eV. A shell may have gaps between its marks, so its centre is a mean and needn't be a level. Weight in a distant band can pull a mark far out, and the centre too.", "The shares of the highest filled and the lowest empty state are means over any states that are degenerate with them. Those within 0.3 eV can differ, since a flatter band nearby can outweigh that state.", "The rest of the states lies in shells that aren't named, such as most elements' outer s, or in no orbital, as between the atoms. Most metals' empty p shells aren't projected on, so their neighbours' counts and shares take in part of that weight.", "The empty d shell of Ba is projected on for the shares, and not for the counts.", "The d shell of Ba is wide enough to take in part of the neighbours' states, so its weight in the filled states can be too high.", "These states are calculated without spin–orbit coupling, which would split Ba 5p.", "The remaining notes are on the crystal's structure and ground state.", "The gap in r²SCAN+rVV10 is typically 20 to 30% too narrow, by our tests."], "values": {"filled_shells": {"Ba 5p": {"electrons_per_atom": 6.0, "centre_eV": -11.93, "lower_mark_eV": -12.6, "upper_mark_eV": -10.8}, "Al 3p": {"electrons_per_atom": 1.8, "centre_eV": null, "lower_mark_eV": null, "upper_mark_eV": -2.1}, "S 3p": {"electrons_per_atom": 5.2, "centre_eV": -1.37, "lower_mark_eV": -3.3, "upper_mark_eV": -0.4}, "Cl 3p": {"electrons_per_atom": 5.8, "centre_eV": -3.05, "lower_mark_eV": -3.3, "upper_mark_eV": -2.2}}, "shares_within_0.3_eV_of_the_valence_band_top_percent": {"S 3p": 90, "Ba 5d": 5, "Cl 3p": 1, "the rest": 3}, "shares_within_0.3_eV_of_the_conduction_band_bottom_percent": {"Ba 5d": 80, "S 3p": 4, "Al 3p": 2, "Cl 3p": 1, "the rest": 14}, "shares_of_the_highest_filled_state_percent": {"S 3p": 93, "Ba 5d": 5, "the rest": 2}, "shares_of_the_lowest_empty_state_percent": {"Ba 5d": 84, "S 3p": 3, "the rest": 12}}, "structure": {"cell": {"a": 12.223, "b": 9.564, "c": 8.426}, "sites": [["Ba", "4c", 0.0207, 0.25, 0.0888], ["Ba", "8d", 0.1677, 0.0209, 0.5865], ["Al", "4c", 0.3945, 0.25, 0.8112], ["S", "4c", 0.2151, 0.25, 0.8644], ["S", "4c", 0.4925, 0.25, 0.0349], ["S", "8d", 0.0723, 0.5503, 0.1884], ["Cl", "4c", 0.2687, 0.25, 0.3318]], "relaxed_in": "r²SCAN+rVV10", "starting_structure": "a measured one from the Crystallography Open Database"}, "ground_state": {"method": "r²SCAN+rVV10", "program": "our DFT code", "energy_above_hull_meV_per_atom": 0, "magnetic_order": "none"}, "notes_on_the_results": {"notes": ["Part of Al 3p lies far down, among the s bands, which pull its lower mark down to −12.4 eV, and can pull its centre too, which comes out at −6.30 eV, so neither is given as a value.", "The highest energy at which Ba 5p holds most of the states is −11.28 eV, with no empty range between that and the next filled states."]}, "run_times": {"this_property": ["Our DFT code, r²SCAN+rVV10 single point with density of states, 2 runs (36 atoms, 3×3×3 k-mesh, 210-point k-mesh for the density of states): 1.8 min each on 16 vCPUs (AMD EPYC).", "Of these, the runs added for the analysis of the shells (methods run: r²SCAN+rVV10) used 29 vCPU-minutes.", "Of these, the runs added for the analysis of the band edges (methods run: r²SCAN+rVV10) used 28 vCPU-minutes.", "A calculation may also rest on runs that weren't added for it."]}}